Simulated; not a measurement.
{"formula": "SbAsTeSe2", "space_group": "R3m", "property": "band gap under pressure", "method": {"name": "r²SCAN+rVV10, from cells of slightly less and more volume with the shape and atoms relaxed, at 0 K", "program": "dft", "known_error": "In our tests of r²SCAN on nine mostly stiff crystals without moments, the gap's dE/d ln V was on average 1.0 eV from the measured one and its dE/dP 7 meV per GPa, though a soft crystal's error per GPa can be many times that."}, "notes": ["Its molecules, chains or layers are only weakly bound to one another, so the modulus, and any slope per GPa, is rough.", "The remaining notes are on the crystal's structure and ground state.", "The ground state's two gaps alone don't show whether spin–orbit coupling has inverted the bands.", "Without spin–orbit coupling, a narrow gap in r²SCAN+rVV10 of a compound of Sb, Te, Hg or Tl can be too wide as well as too narrow.", "With spin–orbit coupling a gap in r²SCAN+rVV10 is usually too narrow, unless the bands are inverted, so it needn't be nearer the real one than the gap without."], "caution": "Some of these results are doubtful; see the notes after them.", "values": {"gap_slope_with_pressure_meV_per_GPa": -149, "gap_slope_with_log_volume_eV": 4.86, "least_direct_gap_slope_with_log_volume_eV": 4.86, "hydrostatic_bulk_modulus_GPa": 32.5}, "structure": {"cell": {"a": 3.994, "c": 29.117}, "sites": [["Sb", "3a", 0, 0, 0], ["As", "3a", 0, 0, 0.2115], ["Te", "3a", 0, 0, 0.8235], ["Se", "3a", 0, 0, 0.3875], ["Se", "3a", 0, 0, 0.6035]], "relaxed_in": "r²SCAN+rVV10", "starting_structure": "a calculated one, made by putting other elements into a structure from the Materials Project or the Crystallography Open Database and relaxing it with the learned potential PET-OMat"}, "ground_state": {"method": "r²SCAN+rVV10", "program": "dft", "energy_above_hull_meV_per_atom": 6, "band_gap_eV": 0.28, "band_gap_with_spin_orbit_eV": 0.15, "magnetic_order": "none"}, "notes_on_the_results": {"notes": ["With 1% less and more volume (steps of 0.01 in ln V), and the shape and atoms relaxed, the pressure changes by +0.35 and −0.30 GPa, which is a bulk modulus of 32.5 GPa. Each 1% of volume changes a by 0.14% and c by 0.72%.", "The r²SCAN+rVV10 gap changes by −49 meV when squeezed and by +48 meV when stretched, so dE/d ln V is 4.86 eV and dE/dP is −149.4 meV per GPa.", "The gap stays direct, so the least direct gap has nearly the same slope.", "Spin–orbit coupling may invert the bands, and these values, which leave it out, could then be far off."]}, "run_times": {"this_property": ["r²SCAN+rVV10 relaxation in a fixed cell, 5 runs (5 atoms, 392 k-points): from 6 s (1 step) to 12 s (5 steps) on 16 vCPUs (AMD EPYC), summing to 46 s.", "r²SCAN+rVV10 single point with band energies, 3 runs (5 atoms, 200 k-points, bands at 104 k-points): 16 to 17 s each on 4 vCPUs (AMD EPYC), summing to 50 s.", "Together these used 16 vCPU-minutes."]}}